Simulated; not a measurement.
{"film": "amorphous In–Ga–Zn oxide (In:Ga:Zn = 10:1:1)", "defect": "an oxygen vacancy", "method": "Plane-wave PAW DFT in VASP 6.6.1, with the potentials In_d, Ga_d_GW, Zn, O and H, at 450 eV, in a periodic amorphous cell of about 72 metal atoms, made self-consistent at the one k-point (¼, ¼, ¼). Each run begins with a rough one in PBEsol, which in a charged cell gives a BRMIX warning, as it starts from neutral atoms. Every run is a single point at a structure that r²SCAN relaxed in our DFT code, in a cell that a learned potential had quenched. A defect's structure is a minimum from a search about one site. It needn't be the lowest there, nor its charge the stable one. The cell has one defect for about 100 O, and a uniform background cancels any charge. Its O are matched to the perfect film's by the least movement, which also names any vacant site, and a distance from the defect is from the nearest of that site and its H. r²SCAN and LAK are meta-GGAs, and HSE06 is a screened hybrid. A shift is a core electron's binding energy, as XPS sees it, less its element's mean in the perfect cell. An initial-state shift has no hole, and is that of the depth of r²SCAN's 1s level, for the metals too. A shift with the hole comes from the cost in total energy of taking an electron from one atom's O 1s, In 3d, Ga 2p or Zn 2p shell and out of the cell, while the valence electrons relax, without spin, and the atoms and the other core electrons are held. That cost less the 1s level's depth is set against its mean over eight O, or two atoms of that metal, drawn at random from the perfect cell, and the difference is added to the initial-state shift. A defect's cell is aligned with the perfect one on the levels of the half of the atoms that lie furthest from the defect. The atoms described are any hydroxyl's O, the nearest metal to any H on metal and, where electrons are trapped, the nearby metal or pair of metals whose spheres gain most s electrons in r²SCAN. Beside an H, those must also match the metals that hold the electrons in our DFT code. If that leaves no O or no metal, the most changed one is added, which is that within 4 Å whose 1s level the defect moves most, up or down. In, Ga and Zn count as bonded to O within 2.65, 2.35 and 2.5 Å, and to H within 2.45, 2.2 and 2.25, and H to O within 1.3.", "film's_making": "The film is modelled by 7 cubic, periodic and stoichiometric cells of 177 atoms, with no surface and no hydrogen of their own. A learned potential cooled each from a melt, at 30 K/ps from 1,900 to 700 K, at no pressure. Most compositions were cooled more slowly, but those like this one then tend to crystallise. 1 more of this film's cells was dropped for beginning to crystallise. r²SCAN relaxed the cells to zero pressure, though a cube keeps a shear stress of about 1 GPa, and aged them: it put a vacancy (neutral, and +2) or a proton at each O, or a hydride beside each metal atom, relaxed, undid that and relaxed again, and kept any form that was over 0.04 eV lower with no O–O or metal–metal bond. A wider search can still find lower ones. A sputtered or ALD film isn't made so, and its structure may differ.", "known_errors": "An initial-state shift can have the wrong sign beside a defect: in our first 450 or so defects, r²SCAN's hole added 0.4 to 1.0 eV at a hydroxyl, and took 0.3 to 1.0 eV from a metal with trapped electrons, 0.2 ± 0.1 from a hydride's metal and 0.1 ± 0.2 from an O beside a vacancy. Beside a charged defect that was alone, with no free carriers, the shifts would be roughly 0.2 eV higher for each positive charge and lower for each negative one, which can be 100% of them, and that isn't added. The few drawn atoms leave the zero of the shifts with a hole unsure by about 0.04 eV, or 8% of a shift of 0.5 eV. In five defects' cells, a cutoff of 600 eV or four k-points moved r²SCAN's shifts by at most 0.01 eV, or 2% of their mean size. Between gases, such shifts were within about 5% of those of PySCF with all electrons, though each metal had only two or three gases. No larger cell was tried, and no second code has repeated a film.", "lab_check": "Against hydroxyls' measured O 1s shifts in eight crystalline hydroxides and oxyhydroxides, r²SCAN's were 14% (0.16 eV) off on average, mostly too small, which passes our bar of 25%. LAK's and HSE06's were 12% off. In amorphous InGaZnO₄, ZnGa₂O₄ and ZnAl₂O₄, seven separations of O 1s from a metal's line, less the same in that metal's own oxide, were 92% (0.23 eV) off in r²SCAN, which misses that bar, though the sources themselves scatter by 0.1 to 0.3 eV. The shifts of metal–metal bonds in GaSe and InSe had the right sign and were 33% too small, but are too few for a test. No shift at a vacancy or a hydride was checked.", "series": "XPS shifts: oxygen vacancies in amorphous In–Ga–Zn oxide (In:Ga:Zn = 10:1:1)", "cell": {"name": "cell 2, site 77", "atoms_with_no_defect": "In60 Ga6 Zn6 O105", "side_Å": 13.31, "film's_density_g/cm³": 6.57}, "charge": "+2", "metals_about_the_vacant_site_in_the_perfect_film": "In2GaZn", "atoms_within_4_Å_of_the_defect_or_described_below,_by_their_numbers_in_this_cell,_xyz_in_Å": "the vacant site: 0.00 0.00 0.00; O 74: -1.53 0.27 1.06; Zn 69: -0.20 -1.08 1.60; In 6: 0.94 0.35 -2.08; O 168: 1.85 -1.25 0.92; In 12: -0.95 2.22 0.57; Ga 64: 2.23 0.59 1.01; O 82: 0.94 1.91 1.40; O 106: 0.14 2.27 -1.59; O 112: 2.45 1.11 -0.76; O 91: -0.71 -2.89 0.93; O 109: -2.46 -1.69 -1.10; O 156: 1.89 -1.50 -2.19; O 97: -0.89 0.37 -3.19; O 80: 0.75 -0.83 3.34; Ga 65: -1.57 -3.19 -0.69; In 59: -3.64 -0.33 0.09; In 53: 3.21 -2.22 -0.69; In 47: 1.93 3.28 -1.14", "atoms": [{"line": "O 1s of atom 168", "is": "the most changed O within 4 Å", "neighbours_(and_how_many_O_each_metal_has)": "Ga at 1.89 Å (4 O), Zn at 2.17 Å (4 O), In at 2.18 Å (5 O), In at 2.32 Å (5 O)", "from_the_defect_Å": 2.42, "in_the_perfect_film": "Ga at 1.92 Å (5 O), In at 2.05 Å (5 O), In at 2.13 Å (5 O)", "moved_from_there_Å": 0.37, "initial-state_shift_in_r²SCAN_eV": 0.68, "of_which_the_change_from_the_perfect_film_eV": 0.58, "shift_with_the_hole_eV": {"r²SCAN": 0.69, "LAK": 0.7, "HSE06": 0.73}}, {"line": "In 3d of atom 12", "is": "the most changed metal within 4 Å", "neighbours": "O at 2.01, 2.09, 2.09, 2.41 and 2.41 Å; nearest metal In at 3.14 Å", "from_the_defect_Å": 2.48, "in_the_perfect_film": "O at 2.05, 2.07, 2.10, 2.21 and 2.23 Å; nearest metal Ga at 3.21 Å", "moved_from_there_Å": 0.49, "initial-state_shift_in_r²SCAN_eV": 0.67, "of_which_the_change_from_the_perfect_film_eV": 0.85, "shift_with_the_hole_eV": {"r²SCAN": 0.56, "LAK": 0.57, "HSE06": 0.58}}], "other_atoms_within_4_Å": {"columns": "the atom (and its neighbours), its distance from the defect in Å, its initial-state shift in r²SCAN, and the change in that from the perfect film, in eV", "rows": ["O 74 (In3Zn) 1.88 0.60 0.44", "Zn 69 (4 O) 1.94 0.67 0.64", "In 6 (5 O, was 6 O) 2.31 0.74 0.56", "Ga 64 (4 O, was 5 O) 2.52 0.22 0.34", "O 82 (In2Ga) 2.55 0.16 0.52", "O 106 (In4) 2.77 0.71 0.23", "O 112 (In3Ga) 2.80 0.40 0.34", "O 91 (Ga2Zn) 3.12 0.61 0.18", "O 109 (In2Ga) 3.18 0.07 0.08", "O 156 (In4) 3.26 0.68 0.24", "O 97 (In4) 3.33 0.41 0.16", "O 80 (In2GaZn) 3.52 0.12 0.01", "Ga 65 (4 O) 3.62 -0.12 0.00", "In 59 (6 O) 3.66 0.00 0.06", "In 53 (5 O) 3.96 0.48 0.23", "In 47 (5 O) 3.97 0.39 0.06"]}, "initial-state_shifts_in_r²SCAN_of_the_cell's_104_O": {"mean_change_from_the_perfect_film_of_the_10_within_4_Å_eV": 0.28, "greatest_eV": {"here": 1.12, "at_the_same_sites_in_the_perfect_film": 1.03}, "number_over_+0.8_eV": {"here": 2, "at_the_same_sites_in_the_perfect_film": 2}}, "rough_addition_to_the_shifts_beside_the_defect_if_it_were_alone,_with_no_background_or_free_carriers,_as_a_point_charge_in_the_film's_calculated_static_permittivity_eV": 0.34, "mean_seconds_for_one_hole_on_16_vCPUs,_with_the_last_two_starting_from_r²SCAN's_orbitals": {"the start in PBEsol": 346, "r²SCAN": 460, "LAK": 534, "HSE06": 3262}, "run_times": ["r²SCAN ground state, with core levels and field gradients, in VASP, 2 runs (176 to 177 atoms): 630 to 656 s each on 16 vCPUs (Intel Xeon).", "single points with a core hole in r²SCAN, then LAK, then HSE06, in VASP, 2 runs (176 atoms): 4,335 to 4,870 s each on 16 vCPUs (AMD EPYC, Intel Xeon).", "LAK ground state, with core levels and field gradients, in VASP (176 atoms): 1,060 s on 16 vCPUs (Intel Xeon).", "HSE06 ground state, with core levels and field gradients, in VASP (176 atoms): 3,788 s on 16 vCPUs (AMD EPYC)."]}